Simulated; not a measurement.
{"property": "capture of carriers at a defect's level", "host": "β-Ga₂O₃", "formula": "Ga2O3", "space_group": "C2/m", "defect": "P on a site of O", "symbol": "P_O", "level": "(+1/0)", "lies_on": "site 1 of O's 3 kinds (3 Ga at a mean 1.91 Å in the crystal)", "method": "Every value is calculated by DFT, and not measured, in our plane-wave PAW DFT code. Each is under its method's name: the screened hybrid HSE06; DD-r²SCAN, which is r²SCAN with a share of 1/ε∞ = 0.265 of unscreened exact exchange; the middle-range hybrid HISS; or plain r²SCAN, whose gap is too narrow. The cell has 170 sites, on r²SCAN's lattice, with one mean-value k-point and smooth cutoffs centred on 510 eV (HSE06 and HISS) and 540 eV (DD-r²SCAN and r²SCAN). Each charge's start came from a search of many sites, shapes and spins in r²SCAN and HSE06. HSE06 relaxed those starts. To find two states that a downhill path joins, one charge's structure is then given the other charge and relaxed. Each method relaxed both states at those spins, and followed each along the line through the minima, with closed shells kept unpolarised. Lower electronic states were searched for at both minima's structures, and not at the other points. The points take a looser SCF tolerance than the default, which moved a test's energy by under 0.2 meV. Where the carrier leaves its orbital on the defect, the difference of the two curves is extended as a straight line. Levels have Kumagai and Oba's correction (Phys. Rev. B 89, 195205), and count from that method's own band edges. The ions beyond the cell are added, as a second vibration that a point charge displaces, to the relaxation energies, Huang–Rhys factors, light, barriers and cross-sections. Cross-sections follow Alkauskas, Yan and Van de Walle (Phys. Rev. B 90, 075202), on each method's anharmonic curves. All take HSE06's electron–phonon coupling with the bands within 26 meV of the edge, uncorrected for the cell's charge, and a point charge's Sommerfeld factor at HSE06's harmonic mean mass. That analysis is by our own code. There is no spin–orbit coupling, dispersion term, vibrational entropy or narrowing of the gap by vibrations.", "lab_check": {"result": "This kind missed most of the marks that were set before it was compared with measurements. Only its levels passed. The figures are HSE06's, mostly for Si, Ge and GaN, and no gate oxide or silicon nitride was checked.", "levels": "Passed in HSE06 and DD-r²SCAN, and missed in the other two. 55 of 57 were found, and missed by 0.13 eV on average (10% of the gap), and by up to 0.67. DD-r²SCAN's missed by 0.13, HISS's by 0.18 and r²SCAN's by 0.28. Differences within a host missed by 0.14 eV, which is 90% of their mean size, though those over 0.2 eV had the right sign in 93% of pairs. The only three in oxides (Ga₂O₃ and ZnO) were all about 0.4 eV too shallow (34 to 71% of their depth). HSE06's gaps of GaN and AlN are 8% too narrow, and the other hybrids' 5 to 16% too wide. Oxides' gaps may be further off.", "relaxation_energies": "Missed. 20 were too large by 0.17 eV on average (53% of the measured mean), as an offset and not a factor, and the other hybrids' were larger still. In GaN about 0.07 eV of that comes from how the measured ones are defined. Changes within a host were good to 28%, and those over 0.1 eV had the right sign in 96% of pairs. Ten phonon energies were 37% too low, largely as they leave out the ions beyond the cell.", "light": "Missed. All 16 energies were too low, by 0.45 eV on average (17%; DD-r²SCAN's missed by 12% and HISS's by 11%) and by up to 1.3 in ZnO, though changes over 0.2 eV within a host all had the right sign. Ten widths in GaN were within 11% on average, but their order was unreliable.", "cross_sections": "Missed badly. 30 of 44 got a value. The 16 that release under three times their relaxation energy were off by a median factor of 10, and by up to 10⁵. The other 14 were off by a median factor of about 6,000, and by up to 10¹⁰ or more, nearly all too low, as were all 7 at attractive centres.", "barriers": "Missed. The cross-sections' own had a value for only 11, which missed by 0.02 eV on average, or as much as their size. Of the 16 classical barriers on the curves, 8 were under 0.1 eV, and the rest were 0.12 to 2.3 eV. So a high barrier or a small cross-section here doesn't show that the real capture is slow."}, "known_error": "A random sample, of 69 levels of 25 defects, was repeated in HSE06 in a cell about twice as large, at one k-point. In gaps over 2 eV the levels moved by 0.3% of the gap on average, the relaxation energies by 1.5% of their mean and the barriers by 5% of theirs. In narrower gaps those were 1.3%, 7% and 27%, the last mostly in a few cases. Cross-sections typically moved under twofold, but at worst by over 10⁵ (in Ge). By the later, fuller set of those repeats, about one in nine distances between the minima, and one in seven Huang–Rhys factors, moved by 10% or more. Searching 26 crossings in all coordinates changed their barriers by about 20% of their mean, and lowered 5 by over 0.1 eV. In a small cell, VASP's HSE06 repeated 172 sums of the two relaxation energies to 0.3% of their mean in the wider gaps, and to 0.5% in the narrower. In one more it ended in another electronic state, and was 55% higher. A barrier that rests on an extended curve is rough. Searching 47 defects again, with three times the random moves, found a state that was over 0.1 eV lower at 5 of their 154 stable charges (3%), all in oxides.", "definitions": "Q is the mass-weighted distance along the straight line from the higher charge's minimum (x = 0) to the lower's (x = 1). A charge's relaxation energy is its energy at the other's structure above its own minimum. Its phonon energy is from the cell's curvature along Q about that minimum, and its Huang–Rhys factor counts the phonons in its relaxation. A barrier on the curves is the least classical energy at which the two states meet, with the carrier at its band's edge. Tunnelling or a crossing off the line can make a real activation energy far lower, and a repulsive centre's field adds to it. Marcus's is (released − λ)²/4λ, for the mean relaxation energy λ, where the two are within twofold. A capture is inverted if it releases more than the final charge's relaxation energy. Light's energies are vertical ones, between the level and that band's edge. They're given where they lie in the gap and both charges keep the carrier on the defect, and don't show that it glows. A width is at half height, for a Gaussian. It takes one vibration along the line for all those in the cell, and so is narrower than they would give wherever soft and stiff ones both take part. A cross-section is for direct capture by many phonons alone, into one final structure, and is the coefficient over √(3kT/m), with the density-of-states mass. It leaves out capture through excited or hydrogen-like states, other vibrations, Auger capture and light, so a real one can be far larger. The carrier is taken to be in its band, though many oxides trap holes by themselves. A host's atom between the sites, with an empty site beside it, has sometimes just swung aside by about 1 Å, with its bonds whole. A small v is a vacancy.", "notes_with_values_in_HSE06_unless_they_name_another_method": ["In this host HSE06 traps a hole with no defect, about 0.24 eV from its band's edge. So a defect binds one only by as much as its level is deeper than that.", "Some of these results are doubtful; see the notes after them."], "band_gap_eV": {"HSE06": 4.21, "DD-r²SCAN": 5.54, "HISS": 5.39, "r²SCAN": 3.02}, "level_above_valence_band_eV": {"HSE06": 3.14, "DD-r²SCAN": 3.69, "HISS": 3.76, "r²SCAN": 2.1}, "distance_between_the_minima_u½Å": {"HSE06": 5.75, "DD-r²SCAN": 6.04, "HISS": 6.19, "r²SCAN": 5.59}, "longest_move_of_an_atom_Å": {"HSE06": 0.89, "DD-r²SCAN": 0.94, "HISS": 0.96, "r²SCAN": 0.87}, "part_of_each_relaxation_energy_from_ions_beyond_the_cell_eV": 0.3, "states": [{"charge": 1, "net_spin_μB": 0, "structure_in_HSE06": "One P lies 0.60 Å from a 3-fold site of O, with 1 O at 1.71 Å and 3 Ga at 2.20 to 2.46 Å. Of the host's other atoms, these have drawn apart: O–Ga from 1.94 to 3.01 Å.", "relaxation_energy_eV": {"HSE06": 2.31, "DD-r²SCAN": 2.41, "HISS": 2.56, "r²SCAN": 1.92}, "phonon_energy_meV": {"HSE06": 56, "DD-r²SCAN": 58, "HISS": 59, "r²SCAN": 54}, "Huang_Rhys_factor": {"HSE06": 40.0, "DD-r²SCAN": 40.0, "HISS": 42.0, "r²SCAN": 34.0}}, {"charge": 0, "net_spin_μB": 1, "structure_in_HSE06": "One P lies 0.35 Å from a 3-fold site of O, with 3 Ga at 2.20 to 2.28 Å and 2 O at 2.83 Å.", "relaxation_is_a_rough_one_from_an_extended_curve_in": "HSE06, DD-r²SCAN, HISS and r²SCAN", "relaxation_energy_eV": {"HSE06": 2.23, "DD-r²SCAN": 2.7, "HISS": 2.75, "r²SCAN": 2.22}, "phonon_energy_meV": {"HSE06": 43, "DD-r²SCAN": 44, "HISS": 44, "r²SCAN": 42}, "Huang_Rhys_factor": {"HSE06": 49.0, "DD-r²SCAN": 58.0, "HISS": 59.0, "r²SCAN": 49.0}}], "electron_capture": {"reaction": "P_O(+1) + e⁻ → P_O(0)", "centre": "attractive", "energy_released_eV": {"HSE06": 1.07, "DD-r²SCAN": 1.85, "HISS": 1.63, "r²SCAN": 0.92}, "barrier_rests_on_an_extended_curve_in": "HSE06, DD-r²SCAN, HISS and r²SCAN", "Marcus's_barrier_eV": {"HSE06": 0.16, "DD-r²SCAN": 0.05, "HISS": 0.1, "r²SCAN": 0.16}, "absorbed_light_that_frees_the_carrier_eV": {"HSE06": 3.38, "DD-r²SCAN": 4.26, "HISS": 4.18, "r²SCAN": 2.85}, "doubts_on_the_cross_section": "The coupling along the line is very weak, as it is where symmetry forbids it, so other vibrations, or a band just past the edge, may carry the capture. The coupling is that of one of several orbitals of nearly the same energy, so the carrier's own may differ. An attractive centre often captures much faster through its hydrogen-like states.", "direct_multiphonon_cross_section_at_300_K_cm²": {"HSE06": 1e-20, "DD-r²SCAN": 1.7e-17, "HISS": 2e-19, "r²SCAN": 1.7e-21}, "its_range_among_the_hybrids_in_decades": 3.2, "in_HSE06": {"coupling_eV_per_u½Å": 0.0036, "coupling_taken_at": "P_O(0)", "Sommerfeld_factor_at_300_K": 7.7, "coefficient_at_300_K_cm³_per_s": 2.2e-13, "cross_section_cm²": {"150 K": 3.2e-24, "450 K": 2.8e-19}, "its_activation_energy_near_300_K_eV": 0.25}}, "hole_capture": {"reaction": "P_O(0) + h⁺ → P_O(+1)", "centre": "neutral", "energy_released_eV": {"HSE06": 3.14, "DD-r²SCAN": 3.69, "HISS": 3.76, "r²SCAN": 2.1}, "barrier_on_the_curves_eV": {"HSE06": "not found, as the level stops moving", "DD-r²SCAN": "not found, as the level stops moving", "HISS": "not found, as the level stops moving", "r²SCAN": 0.02}, "Marcus's_barrier_eV": {"HSE06": 0.08, "DD-r²SCAN": 0.13, "HISS": 0.12, "r²SCAN": 0.0}, "emitted_light_eV": {"HSE06": 0.83, "DD-r²SCAN": 1.28, "HISS": 1.21, "r²SCAN": 0.18}, "its_width_at_0_K_eV": {"HSE06": 0.39, "DD-r²SCAN": 0.39, "HISS": 0.39}, "no_cross_section": "The curves give none."}, "agreement_between_methods": {"the_level_lies": {"in the gap's upper half": "HSE06, DD-r²SCAN, HISS and r²SCAN"}, "the_electron's_capture_is": {"not inverted": "HSE06, DD-r²SCAN, HISS and r²SCAN"}, "the_hole's_capture_is": {"inverted": "HSE06, DD-r²SCAN, HISS and r²SCAN"}, "range_of_λ_among_the_hybrids_as_percent_of_its_mean": 15}, "atoms_in_HSE06": {"orbital_that_takes_the_carrier": "By Löwdin's projections at x = 0.5 and one k-point, which can make like atoms differ, it has 51% on P1 (mostly p), 17% on O1 (mostly p) and 6% on Ga3 (mostly p), and 2% on the half of the atoms that is furthest from the defect.", "bonds_and_near_distances_that_change_most_Å_from_+1_to_0": ["O1–P1 1.707 → 2.835", "O1–Ga5 3.012 → 1.945", "Ga3–P1 2.458 → 2.279", "Ga4–O1 2.128 → 1.951", "Ga5–O4 1.907 → 2.061", "O3–Ga6 2.171 → 2.059"], "columns": "atom | place at x = 0, in Å from the defect's middle | move to x = 1, in Å | moments at x = 0 and 1, in μB | Bader charges likewise", "nearest_atoms": ["P1 | 0.00 0.00 0.00 | 0.18 0.21 -0.11 | 0.00 0.59 | 0.00 -0.71", "O1 | -1.46 -0.72 0.52 | -0.49 -0.58 0.47 | 0.00 0.05 | -1.44 -1.33", "Ga1 | 1.12 0.19 1.89 | -0.04 0.02 0.01 | 0.00 0.03 | 1.74 1.74", "Ga2 | 0.90 -1.47 -1.48 | -0.04 0.01 -0.01 | 0.00 0.03 | 1.83 1.85", "Ga3 | 0.75 1.80 -1.49 | 0.10 0.08 -0.02 | 0.00 0.03 | 1.91 1.86", "O2 | -1.97 1.83 0.99 | 0.01 -0.11 -0.01 | 0.00 0.05 | -1.33 -1.33", "Ga4 | -2.23 0.34 2.19 | -0.04 -0.13 -0.02 | 0.00 0.01 | 2.05 2.05", "O3 | -0.39 -2.79 2.79 | 0.02 -0.03 0.04 | 0.00 0.00 | -1.34 -1.35", "Ga5 | -2.29 -2.98 2.34 | 0.03 0.14 -0.19 | 0.00 0.00 | 2.02 2.05", "Ga6 | -0.51 -4.37 4.27 | -0.02 0.05 -0.05 | 0.00 0.00 | 2.05 2.05", "O4 | -2.42 -4.38 3.62 | 0.00 0.04 -0.07 | 0.00 0.00 | -1.35 -1.35"]}, "curves_in_HSE06": {"columns": "x | Q in u½Å | the cell's energy in eV above its own minimum, of P_O(+1) | of P_O(0). Brackets mark a point that the curve leaves out, as one charge's electrons are changing their state there or before it, and a dash one that wasn't obtained.", "points": ["-0.35 | -1.99 | 2.665 | (4.093)", "-0.28 | -1.59 | 1.455 | (2.884)", "-0.20 | -1.14 | 0.637 | (2.066)", "-0.14 | -0.78 | 0.260 | (1.684)", "0.00 | 0.00 | 0.000 | (1.391)", "0.12 | 0.72 | 0.135 | (1.382)", "0.25 | 1.44 | 0.433 | 1.239", "0.38 | 2.16 | 0.787 | 0.985", "0.50 | 2.88 | 1.130 | 0.725", "0.62 | 3.60 | 1.426 | 0.481", "0.75 | 4.31 | 1.658 | 0.259", "0.88 | 5.03 | 1.836 | 0.080", "1.00 | 5.75 | 2.013 | 0.000", "1.18 | 6.76 | 2.499 | 0.272", "1.25 | 7.19 | 2.921 | 0.639", "1.34 | 7.73 | 3.791 | 1.459", "1.43 | 8.21 | 5.033 | 2.671"]}, "host_crystal": {"primitive_cell_Å": ["0.0000 3.0398 0.0000", "-1.3888 0.0000 5.6410", "6.1283 -1.5199 0.0022"], "supercell_matrix": [[-2, -2, -1], [-4, 1, 0], [1, -1, -2]], "nearest_image_Å": 12.6, "means_over_directions_in_r²SCAN": {"optical_permittivity": 3.78, "static_permittivity": 11.0, "mean_longitudinal_optical_phonon_meV": 80}, "masses_of_one_band_and_valley_in_HSE06": {"electron": {"density_of_states": 0.27, "harmonic_mean": 0.27}, "hole": {"density_of_states": 3.7, "harmonic_mean": 3.6}}}, "notes_on_the_results": {"notes_with_values_in_HSE06_unless_they_name_another_method": ["This P_O(+1) lies 0.38 eV above the lowest that was found at that charge, which lies on site 3 of O's 3 kinds (3 Ga at a mean 1.87 Å in the crystal). The level between the two charges' lowest states, which needs a change of site, is at 3.52 eV from the valence band's edge.", "At the other charge's structure P_O(+1) has a lower electronic state than the one whose values are given: by 0.18 eV in HSE06 (net spin 2 μB), 0.29 eV in DD-r²SCAN (net spin 2 μB), 0.20 eV in HISS (net spin 2 μB) and 0.17 eV in r²SCAN (net spin 2 μB).", "P_O(0) is never the lowest charge (a negative U), by at least 0.38 eV: +1 and -1 are equal at 3.14 eV from the valence band's edge, though their lowest states and its own aren't all on one kind of site.", "In HSE06, DD-r²SCAN and HISS the level stops moving along the line before it reaches the valence band. An excited state, which an extended curve may follow, or other motions could still take it there, so this doesn't show that holes are captured slowly.", "In HSE06, DD-r²SCAN, HISS and r²SCAN an atom moves by over 0.6 Å, so one straight vibration describes the change only roughly."]}, "run_times": ["HSE06 relaxation and search for lower electronic states in our DFT code, 4 runs (170 atoms): 20 to 26 s each on one H100.", "HSE06 in our DFT code: both charges' relaxations, the points of both curves, and the searches for lower electronic states (170 atoms): 322 s on one H100.", "HSE06 relaxation of the perfect supercell, and band edges in the primitive cell, in our DFT code (170 atoms): 19 s on one H200.", "HSE06 electron–phonon couplings with the band edges in our DFT code (170 atoms): 115 s on one H100.", "DD-r²SCAN in our DFT code: both charges' relaxations, the points of both curves, and the searches for lower electronic states (170 atoms): 434 s on one H100.", "DD-r²SCAN relaxation of the perfect supercell, and band edges in the primitive cell, in our DFT code (170 atoms): 17 s on one H200.", "HISS in our DFT code: both charges' relaxations, the points of both curves, and the searches for lower electronic states (170 atoms): 397 s on one H100.", "HISS relaxation of the perfect supercell, and band edges in the primitive cell, in our DFT code (170 atoms): 51 s on one H200.", "r²SCAN in our DFT code: both charges' relaxations, the points of both curves, and the searches for lower electronic states (170 atoms): 1,116 s on 32 vCPUs (Intel Xeon).", "r²SCAN relaxation of the perfect supercell, and band edges in the primitive cell, in our DFT code (170 atoms): 20 s on 32 vCPUs (AMD EPYC)."]}